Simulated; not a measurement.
{"formula": "AlSbSe4", "space_group": "C2/m", "property": "electric field gradients and quadrupole couplings", "method": {"name": "r²SCAN+rVV10", "program": "dft", "known_error": "In our tests on 74 crystals, 83 quadrupole couplings of various elements lay typically 10% from the measured ones, and within 25% four times in five, though small ones can be far off."}, "notes": ["The gradients are for atoms at rest. Vzz is the tensor's principal value of largest size. A coupling is the size of eQVzz/h, for the isotope's tabulated quadrupole moment Q (Stone, IAEA, INDC(NDS)-0833, 2021). A site's number counts its element's sites in the structure's order.", "Spin–orbit coupling is left out, which can move the gradients at and beside Sb. In our tests it moved some heavy elements' by next to nothing, and Bi's in Bi₂Se₃ by over half."], "caution": "Some of these results are doubtful; see the notes after them.", "values": {"sites": {"Al": {"Vzz_1e21_V_per_m2": 0.19, "asymmetry": 0.79, "isotope": "27Al", "quadrupole_coupling_size_MHz": 0.661, "highest_NQR_line_MHz": 0.181}, "Sb": {"Vzz_1e21_V_per_m2": -5.39, "asymmetry": 0.26, "Vzz_axis": "towards a neighbouring Se", "isotope": "121Sb", "quadrupole_coupling_size_MHz": 70.8, "highest_NQR_line_MHz": 21.0}, "Se1": {"Vzz_1e21_V_per_m2": -22.6, "asymmetry": 0.04}, "Se2": {"Vzz_1e21_V_per_m2": 27.2, "asymmetry": 0.23}}}, "structure": {"cell": {"a": 12.52, "b": 3.715, "c": 6.394, "beta": 98.63}, "sites": [["Al", "2a", 0, 0, 0], ["Sb", "2d", 0, 0.5, 0.5], ["Se", "4i", 0.1267, 0, 0.3561], ["Se", "4i", 0.3807, 0, 0.1222]], "relaxed_in": "r²SCAN+rVV10", "starting_structure": "a calculated one from the Alexandria database"}, "ground_state": {"method": "r²SCAN+rVV10", "program": "dft", "energy_above_hull_meV_per_atom": 67, "magnetic_order": "none"}, "notes_on_the_results": {"notes": ["By Löwdin's projections, Sb's p orbital along the axis of Vzz holds 0.88 electrons, and the two across it 0.86 each on average. These counts move charge from anions to cations, so they compare only between sites with like neighbours, and to about 0.03 electron. In our tests an imbalance of under 0.2 electron followed the gradient poorly.", "At Al, Se1 and Se2, a coarser mesh of k-points may change the gradient by up to a quarter, or by 0.04 × 10²¹ V/m² where it is small."]}, "run_times": {"this_property": ["r²SCAN+rVV10 single point with electric field gradients, 2 runs (6 atoms): 12 s (1,250 k-points) and 25 s (3,024 k-points) on 16 vCPUs (AMD EPYC).", "r²SCAN+rVV10 single point (6 atoms, 640 k-points): 10 s on 16 vCPUs (AMD EPYC).", "Together these used 13 vCPU-minutes."]}}